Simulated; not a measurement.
{"formula": "W2RhIr2B5", "space_group": "Imm2", "property": "optical response and colour of a metal", "method": {"name": "r²SCAN", "program": "dft", "known_error": "In our tests on 21 metals, its reflectance near 633 nm missed the measured one by 4 percentage points in the median, but by 19 to 28 in copper, TiN and AuAl₂, and in an earlier test by 38 in VN."}, "notes": ["The spectrum is that of independent particles, without local fields or spin–orbit coupling. The free electrons' damping isn't calculated, but taken as 0.1 eV. The transitions between bands are smeared by 0.1 eV, and their lifetimes, which would smooth peaks and dips, are left out.", "A reflectance is a flat surface's at normal incidence, and the colour is that of its mirror reflection in daylight. They and ε are means over polarisations. The film is free-standing and has that mean ε, and the sunlight is AM1.5G. The sphere is far smaller than the wavelength, and a value for a range is a mean over photon energy.", "The lowest plasmon is taken as the first energy at which ε₁ rises through zero with an ε₂ under 2, or under 5 if that zero is sharp."], "structure": {"cell": {"a": 2.879, "b": 15.688, "c": 4.686}, "sites": [["W", "4d", 0, 0.3488, 0], ["Rh", "2a", 0, 0, 0.499], ["Ir", "4d", 0, 0.0947, 0.0023], ["B", "2b", 0, 0.5, 0.6531], ["B", "4d", 0, 0.2207, 0.8009], ["B", "4d", 0, 0.2215, 0.2005]], "relaxed_in": "r²SCAN", "starting_structure": "a calculated one, made by putting other elements into a structure from the Materials Project or the Crystallography Open Database and relaxing it with the learned potential PET-OMat"}, "values": {"unscreened_plasma_energy_of_free_electrons_eV": 4.12, "least_unscreened_plasma_energy_over_polarisations_eV": 3.33, "polarisation_of_plasmon_and_onset": "along c", "lowest_plasmon_eV": null, "interband_onset_eV": null, "reflectance_percent": {"450 nm": 52, "550 nm": 51, "633 nm": 53, "650 nm": 54}, "permittivity_at_633_nm": {"ε1": 2.8, "ε2": 22}, "interband_ε2": {"0.5 eV": 42, "0.75 eV": 46, "1 eV": 38, "1.25 eV": 32, "1.5 eV": 30, "2 eV": 22, "3 eV": 19, "5 eV": 12}, "colour_CIELAB": {"L*": 77, "a*": 1, "b*": 0, "C*": 1}, "sunlight_absorbed_by_an_opaque_piece_percent": 43, "daylight_through_a_10_nm_film_percent": 20, "width_of_hyperbolic_range_eV": 0.0, "absorption_of_a_small_sphere_in_water_um2_per_um3": {"400 to 700 nm": 12, "700 to 1350 nm": 4.3}, "mean_interband_ε2_from_800_to_2500_nm": 38}, "ground_state": {"method": "r²SCAN", "program": "dft", "energy_above_hull_meV_per_atom": 12, "magnetic_order": "none"}, "notes_on_the_results": {"notes": ["The free electrons' plasma energy is 4.12 eV (4.3 along a, 3.3 along b and 4.6 along c). The plasmon is given for light polarised along c, where the crystal conducts best. That polarisation's ε₁ first rises through zero at 1.82 eV, but with an ε₂ of 19 that is too damped to count as a plasmon. That polarisation has no plasmon up to 24 eV.", "For light polarised along c, the ε₂ of the transitions between bands is already over 1 at 0.3 eV, the lowest energy that is looked at, so no onset is given.", "At 633 nm, depending on the polarisation, it reflects 52% along a, 58% along b and 49% along c, a contrast of 8 points by the unrounded values.", "The absorption of a small sphere of it in water has no strong, clear peak between 0.5 and 5 eV, but rises to 40 μm² per μm³ by 5 eV. The sphere's plasmon needs ε₁ near −3.5 and a small ε₂.", "From 5.04 eV to 6.75 eV, ε₁ is negative for one polarisation and positive for another, and that is the widest of several such stretches. But to count as hyperbolic it has to be larger in size than ε₂ in both, and no such range is 0.05 eV wide. Within that stretch it comes nearest at 5.44 eV, where ε is −1.3 + 10i along a, −2.3 + 12i along b and 2.0 + 9.6i along c."]}, "run_times": {"this_property": ["r²SCAN single point with independent-particle optics (10 atoms, 560 k-points, 140-point k-mesh for the optics, 109 bands, k·p interpolation between the k-points): 65 s on 4 vCPUs (AMD EPYC)."]}}